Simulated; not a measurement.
{"formula": "Rb2Ag2SnTe4", "space_group": "Fmm2", "property": "relaxed structure and formation energy", "method": {"name": "r²SCAN+rVV10", "program": "dft"}, "notes": ["A learned potential took the relaxation's first steps, and DFT finished it. No distortion of lower symmetry was looked for, except any that an order of spins or orbitals brings, so the crystal may be unstable against one.", "The values with spin–orbit coupling rest on a further run, with no atom moved. All the others leave it out.", "The hull is built from a list of measured and predicted phases of these elements, in the same method. Most of those were relaxed by a learned potential and then loosely by DFT, which in a few left the potential's cell as it was.", "In our tests the cohesive energies of 22 transition metals missed by 0.4 eV per atom on average, and a compound carries its elements' errors in proportion.", "A label such as Te1 counts that element's sites, in the structure's order.", "The formation energy is relative to bcc Rb, fcc Ag, grey Sn and trigonal Te.", "Our list of phases has no other structure of this formula, so none was compared.", "r²SCAN+rVV10 puts Cu's and Ag's filled d levels too high, so such a compound's gap is typically 0.6 to 1.1 eV too narrow, and can close."], "caution": "Some of these results are doubtful; see the notes after them.", "structure": {"cell": {"a": 12.515, "b": 12.537, "c": 7.62}, "sites": [["Rb", "8b", 0.25, 0.25, 0], ["Ag", "8d", 0.1137, 0, 0.092], ["Sn", "4a", 0, 0, 0.5175], ["Te", "8c", 0, 0.1695, 0.2788], ["Te", "8d", 0.1749, 0, 0.7414]], "relaxed_in": "r²SCAN+rVV10", "before_relaxation": {"source": "a calculated one, made by putting other elements into a structure from the Materials Project or the Crystallography Open Database and relaxing it with the learned potential PET-OMat", "space_group": "Fmm2", "cell": {"a": 12.767, "b": 12.986, "c": 7.759}, "sites": [["Rb", "8b", 0.25, 0.25, 0], ["Ag", "8d", 0.1144, 0, 0.0919], ["Sn", "4a", 0, 0, 0.5217], ["Te", "8c", 0, 0.1624, 0.278], ["Te", "8d", 0.1754, 0, 0.7433]]}}, "values": {"formation_energy_eV_per_atom": -0.608, "energy_above_hull_meV_per_atom": 0, "cohesive_energy_eV_per_atom": 2.99, "band_gap_eV": 0.64, "gap_is_direct": true, "least_direct_gap_eV": 0.64, "density_g_per_cm3": 5.64, "volume_Å3_per_atom": 33.21, "magnetic_order": "none", "formation_energy_with_spin_orbit_eV_per_atom": -0.604, "band_gap_with_spin_orbit_eV": 0.66, "least_direct_gap_with_spin_orbit_eV": 0.66, "dimensions_of_bonding": 3, "is_polar": true, "nearest_neighbours_Å": {"Ag–Te": 2.78, "Sn–Te": 2.78, "Rb–Ag": 3.64}, "neighbours": {"Rb": "2 Ag at 3.64 Å, 8 Te at 3.69 to 3.91 Å and 2 Rb at 3.81 Å", "Ag": "4 Te (1 at 2.78, 1 at 2.88 and 2 at 2.93 Å), 1 Ag at 2.85 Å, 1 Sn at 3.54 Å and 2 Rb at 3.64 Å", "Sn": "4 Te (2 at 2.78 and 2 at 2.80 Å) [SnTe₄ tetrahedron, angles 99 to 114°]", "Te1": "1 Sn at 2.80 Å, 2 Ag at 2.93 Å and 4 Rb (2 at 3.69 and 2 at 3.91 Å)", "Te2": "1 Sn at 2.78 Å, 2 Ag at 2.78 and 2.88 Å and 4 Rb (2 at 3.75 and 2 at 3.82 Å)"}, "lowest_mixture_of_other_formulas": [{"formula": "Rb2SnTe3", "space_group": "Cmce", "share_of_atoms": 0.429, "formation_energy_eV_per_atom": -0.848, "structure_is_by_analogy": true}, {"formula": "RbAg3Te2", "space_group": "C2/m", "share_of_atoms": 0.381, "formation_energy_eV_per_atom": -0.451, "structure_is_from": "the Materials Project"}, {"formula": "AgSnTe2", "space_group": "R-3m", "share_of_atoms": 0.127, "formation_energy_eV_per_atom": -0.208, "structure_is_by_analogy": true}, {"formula": "Rb2SnTe5", "space_group": "I4/mcm", "share_of_atoms": 0.064, "formation_energy_eV_per_atom": -0.661, "structure_is_from": "the Materials Project"}], "energy_above_that_mixture_meV_per_atom": -4}, "notes_on_the_results": {"notes": ["With a gap as narrow as this crystal's, r²SCAN+rVV10 can put the wrong valley lowest, as it does in Ge.", "Through its 4 Te, Ag shares edges with 1 Ag and 1 Sn, and corners with 2 Ag (Ag–Te–Ag 129°) and 2 Sn. Through its 4 Te, Sn shares edges with 2 Ag, and corners with 4 Ag. That count leaves out Rb.", "No moments survive from a start with parallel spins.", "The band gap is direct, at the zone-boundary point k = (1, 1, 0). Here k is in the reciprocal axes of the conventional cell."], "on_the_method": {"known_error": "On compounds with a large volume per atom in our tests, it missed measured formation enthalpies by 0.06 eV per atom and volumes by 1.7% on average. Its competing phases and elements may have used any of our builds. Put on one zero, their energies agreed within 0.13 meV per atom in nine of ten, but about one magnetic run in fifty ended in another state."}}, "run_times": {"relaxation_and_ground_state": ["r²SCAN+rVV10 single point, 3 runs (9 atoms): from 11 s (45 k-points) to 26 s (5×5×5 k-mesh) on 4 vCPUs (Intel Xeon 6975P-C), summing to 50 s.", "r²SCAN+rVV10 relaxation (9 atoms, 3×3×3 k-mesh, 7 steps): 24 s on 4 vCPUs (Intel Xeon 6975P-C).", "r²SCAN+rVV10 single point with band energies, 2 runs (9 atoms, 72 k-points): 12 s (bands at 4 k-points) and 42 s (bands at 72 k-points) on 4 vCPUs.", "r²SCAN+rVV10+SOC single point with band energies (9 atoms, 45 k-points, bands at 9 k-points): 30 s on 4 vCPUs (AMD EPYC 9R45).", "Together these used 11 vCPU-minutes."]}}